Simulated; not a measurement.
{"formula": "MgO", "space_group": "Fm-3m", "property": "the electronic and static permittivities, Born charges and optical vibrations at Γ", "method": {"name": "the dielectric response, starting from the crystal as relaxed in PBEsol", "program": "our DFT code", "run_in": "PBEsol", "as_run": ["Our DFT code calculated the response to a field and the vibrations at Γ by perturbation theory in PBEsol, for the relaxed crystal."], "by_quantity": ["birefringence: PBEsol, of the electrons alone, at long wavelengths; in size", "refractive index: PBEsol, of the electrons alone, at long wavelengths"], "in_general": "Perturbation theory gives the electronic permittivity and, except in most magnets, the Born charges. Where it can't take the ground state's functional, another stands in. Harmonic vibrations give the ions' part. Against measurements, r²SCAN's electronic permittivity was typically 5% off (HSE06's 2%), at worst 31% high or 66% low, and the top frequency 3%. Across 120 crystals, r²SCAN's static permittivity was typically 4% off below 20, and 21% above. Our DFT code gives the electrons' response and force constants. A repeat uses VASP. Our own scripts take slopes where runs give only forces or Berry phases, impose symmetry and sum rules, find the modes, and apply Gonze and Lee's formulas."}, "notes": ["Our DFT code calculated the response to a field and the vibrations at Γ by perturbation theory in PBEsol, for the relaxed crystal."], "structure": {"cell": {"a": 4.214}, "sites": [["Mg", "4a", 0, 0, 0], ["O", "4b", 0.5, 0.5, 0.5]], "relaxed_in": "PBEsol", "starting_structure": "a measured one from the Crystallography Open Database"}, "values": {"electronic_permittivity": 3.25, "static_permittivity": 10.4, "refractive_index": 1.802, "birefringence": 0, "lowest_optical_vibration_at_Γ_in_cm⁻¹": 387, "highest_vibration_at_Γ_without_the_longitudinal_shift_in_cm⁻¹": 387, "highest_vibration_at_Γ_with_the_longitudinal_shift_in_cm⁻¹": 692}, "notes_on_the_results": {"notes": ["Electronic permittivity ε∞, with the ions held: 3.25. Well below the gap and above the vibrations, the mean gives a refractive index of 1.802.", "Born charges in e, as means over directions: Mg +1.98, O −1.98.", "Static permittivity, with the ions free and the cell held: 10.4. The ions' part comes from the vibration at 387 cm⁻¹, whose kinetic energy is 60% O and 40% Mg.", "Optical vibrations at Γ, without the longitudinal shift, in cm⁻¹: 387* (×3). Those marked * are infrared-active. With the field that a long polar wave brings, the highest frequency in any direction is 692 cm⁻¹."]}, "run_times": {"this_calculation": ["Our DFT code, PBEsol DFPT Γ-point phonons, permittivity and Born charges with their ground state (2 atoms, 8×8×8 k-mesh, 8×8×8 k-mesh for the field's response in a reduced basis): 5 s on 4 vCPUs (Intel Xeon)."]}}